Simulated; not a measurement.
{"material": "amorphous Al₄₁Mg₂₇Hf₁₈Si₁₄ oxide", "nominal_atomic_percent": {"Al": 16.24, "Hf": 7.13, "Mg": 10.69, "O": 60.4, "Si": 5.54}, "how_its_cells_were_made": "The learned potential PET-MAD-S 1.6 cooled 6 melts of about 98 atoms (starting temperature 3200 to 3600 K) at 70 to 80 K/ps, with its pressure corrected to DFT's, to 45% of their starting temperature, and then to 300 K in a few ps. VASP, in r²SCAN+rVV10 without spin, then relaxed each glass's atoms and volume at 0 K. Springs kept the hot anions from pairing. So fast a quench leaves more disorder than a real glass has, and the composition may really crystallise or unmix.", "cell": "Number 3 of 6. One cell's values scatter about the glass's.", "atoms_in_the_cell": {"Al": 16, "Hf": 7, "Mg": 11, "O": 61, "Si": 6}, "structure": {"method": "A learned potential's quench, last relaxed in r²SCAN+rVV10 by our DFT code.", "cubic_cell_side_angstrom": 10.639, "positions_angstrom": {"Al": [[4.42, 9.5, 7.0], [7.54, 7.07, 6.56], [10.45, 6.5, 5.37], [5.42, 1.4, 5.63], [6.85, 4.05, 7.38], [2.87, 4.69, 0.89], [9.44, 5.02, 7.75], [0.52, 5.27, 2.79], [10.59, 2.88, 0.85], [5.58, 5.81, 4.71], [8.45, 4.16, 1.79], [8.57, 1.97, 7.23], [4.32, 2.04, 1.4], [9.6, 3.67, 4.66], [10.26, 0.31, 2.24], [8.29, 1.0, 4.56]], "Hf": [[3.32, 9.58, 2.79], [5.48, 1.72, 8.75], [2.29, 2.37, 3.59], [6.26, 8.62, 9.45], [1.9, 1.73, 9.83], [7.6, 0.99, 1.03], [9.07, 9.4, 7.09]], "Mg": [[1.79, 6.24, 8.09], [9.68, 8.12, 2.44], [2.59, 1.29, 6.37], [1.07, 9.63, 4.84], [0.61, 5.81, 0.12], [4.46, 5.31, 9.19], [9.97, 0.08, 9.66], [3.1, 7.72, 10.23], [4.06, 3.88, 5.93], [6.15, 3.14, 3.55], [6.59, 9.18, 4.62]], "O": [[4.87, 7.32, 9.34], [8.28, 3.88, 3.51], [8.27, 10.1, 5.38], [3.36, 0.87, 2.3], [7.74, 8.53, 2.81], [9.67, 8.83, 9.0], [1.86, 5.74, 1.86], [2.61, 8.39, 4.36], [1.29, 10.49, 9.24], [1.99, 0.67, 4.6], [8.77, 0.88, 2.95], [9.25, 7.52, 6.16], [7.26, 5.1, 1.03], [0.27, 9.57, 3.07], [6.02, 2.09, 1.79], [5.21, 10.15, 8.49], [1.6, 3.54, 0.15], [2.81, 10.2, 7.2], [0.71, 1.72, 2.06], [0.54, 3.8, 3.78], [3.99, 1.84, 10.28], [4.29, 2.49, 4.47], [8.76, 2.65, 0.98], [1.49, 6.71, 6.01], [7.67, 5.67, 7.52], [5.68, 5.1, 3.09], [3.32, 3.36, 2.06], [7.76, 7.51, 10.12], [3.82, 5.92, 4.9], [9.33, 10.46, 0.8], [6.68, 1.53, 4.45], [5.97, 4.44, 5.8], [1.93, 8.08, 8.64], [3.08, 8.83, 1.12], [0.49, 9.47, 6.75], [5.22, 10.26, 5.66], [9.7, 4.97, 5.86], [5.72, 7.21, 1.49], [4.34, 1.9, 6.99], [5.65, 3.79, 8.66], [6.42, 9.64, 0.7], [5.28, 9.23, 3.05], [9.21, 0.55, 7.91], [10.39, 6.59, 3.63], [7.07, 1.17, 9.79], [3.14, 4.72, 7.56], [10.15, 4.63, 1.42], [6.52, 7.2, 5.16], [8.58, 3.51, 7.98], [9.94, 6.18, 9.1], [2.5, 5.83, 9.98], [3.92, 7.85, 6.61], [7.23, 8.5, 7.57], [0.6, 4.59, 7.79], [10.61, 1.87, 10.06], [6.8, 2.02, 7.03], [10.18, 7.43, 0.65], [4.63, 5.03, 0.58], [1.86, 2.3, 7.98], [9.26, 2.16, 5.55], [2.1, 3.23, 5.73]], "Si": [[9.34, 7.51, 9.91], [1.59, 9.49, 8.0], [1.84, 3.76, 7.25], [5.83, 5.59, 1.53], [6.38, 8.61, 1.97], [2.99, 7.21, 5.45]]}}, "density": {"method": "The volume that VASP's r²SCAN+rVV10 gave after the learned potential's quench.", "known_error": "It was 4% from the measured density (root mean square) in 45 oxide glasses and dense films.", "g_per_cm3": 4.27}, "thermal_conductivity": {"method": "Calculated by the harmonic theory of Allen and Feldman, in r²SCAN+rVV10 without spin, by our plane-wave PAW DFT code. That relaxed the cell's atoms again at its volume, to 0.003 eV/Å, and found its force constants by perturbation theory, at 500 eV and Γ. They were interpolated to 4×4×4 wavevectors, with the long-ranged forces of the Born charges. A mode's diffusivity sums its couplings to the others by the heat flux, and we gave that sum's delta function a Gaussian's standard deviation of 1.4 meV, which is four spacings of the lower half of the modes. The modes have Bose–Einstein statistics, and the structure is frozen at every temperature. Anharmonicity, the long free paths of sound waves, any electrons' heat and a film's interfaces are left out.", "known_error": "It usually reads low, and it failed its check on films. For about 55 bulk oxide glasses at room temperature, it gave a median 0.8 of the measured value, and 0.65 to 1.1 for eight in ten. About a quarter of those were measured as diffusivities, which we multiplied by our own heat capacities. For 19 oxide and nitride films the median was 0.8 too, but that range was 0.5 to 1.6, and it predicted the changes between one laboratory's films no better than assuming none. In–Zn and In–Ga–Zn oxides read 0.45 to 0.75, and no oxide of Hf or Zr could be checked. Other temperatures are nearly unchecked, and the cold values can be much lower still, as Si₃N₄'s was at 100 K.", "at_300_k_w_per_m_k": 0.954, "along_x_y_and_z_at_300_k_w_per_m_k": [0.976, 0.994, 0.892], "by_temperature_w_per_m_k": {"100 K": 0.401, "150 K": 0.61, "200 K": 0.764, "250 K": 0.874, "300 K": 0.954, "400 K": 1.06, "500 K": 1.11, "600 K": 1.15}}, "dielectric_response": {"method": "Perturbation theory in r²SCAN+rVV10 by our DFT code, on a shifted 2×2×2 mesh, with the ions' part from the harmonic modes at Γ. One soft mode can dominate that part in a cell.", "known_error": "These weren't themselves checked against measurements. In 356 oxide cells both constants were a median 2% above those of a method in VASP, whose static constant erred by about 25% against measured oxides. That one was 1.6 to 1.8 times too high for five of nine films with much La or Zr, and only 0.4 to 0.6 of the four highest measured constants, those of Nb₂O₅, SrTa₂O₆, LaLuO₃ and a bismuth borate.", "electronic_dielectric_constant": 2.95, "static_dielectric_constant": 8.92, "mean_born_charges_e": {"Al": 2.69, "Hf": 4.47, "Mg": 2.08, "O": -1.92, "Si": 3.26}}, "run_times": ["r²SCAN+rVV10 relaxation, perturbation theory with a field and Allen–Feldman sums in our DFT code (101 atoms): 491 s on 16 vCPUs (AMD EPYC)."]}